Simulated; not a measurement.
{"formula": "InAl3As4", "space_group": "P-43m", "property": "vacancy", "of": {"defect": "In vacancy", "charge": 0}, "method": {"name": "r²SCAN supercell, relaxed in a fixed cell", "program": "dft", "known_error": "In 25 pure metals the vacancy's energy was 0.3 eV from the measured one on average and up to 1.1 eV off, and five vacancies other than O's in compounds with a gap were 0.2 to 1.1 eV too low; no alloy or metallic compound was checked, and of magnetic compounds only two oxides, whose O vacancies were 0.3 and 0.9 eV too high."}, "notes": ["Those differ slightly, which adds to the error of any difference between the runs, and can by itself fail a check.", "It is in a supercell of 64 atoms that repeats every 11.6 Å.", "In the compound the chemical potential of In is at most its element's, and wherever it is lower, the vacancy costs less by as much.", "Only the neutral defect was calculated, though in a crystal with a gap a charged one may cost less.", "The remaining notes are on the crystal's structure and ground state.", "The gap in r²SCAN is typically 20 to 30% too narrow, by our tests."], "caution": "Some of these results are doubtful; see the notes after them.", "structure": {"cell": {"a": 5.78}, "sites": [["In", "1a", 0, 0, 0], ["Al", "3c", 0, 0.5, 0.5], ["As", "4e", 0.2606, 0.2606, 0.2606]], "relaxed_in": "r²SCAN", "starting_structure": "an ordered model of a disordered alloy, made by putting other elements into a structure from the Materials Project or the Crystallography Open Database and relaxing it with the learned potential PET-OMat"}, "values": {"formation_energy_with_its_atom_put_in_its_element_eV": 4.11, "the_same_with_no_atom_moved_eV": 4.24, "element_as": "tetragonal In (space group I4/mmm)", "change_of_net_moment_muB": 1.0}, "ground_state": {"method": "r²SCAN", "program": "dft", "energy_above_hull_meV_per_atom": 11, "magnetic_order": "none"}, "notes_on_the_results": {"notes": ["The energy with no atom moved is rough, since it adds the gain by relaxing as found on the relaxation's coarser k-points.", "Relaxing moves the nearest atoms: 4 As by 0.18 Å inwards on average.", "Some of its spins oppose each other, with up to 0.3 μB on one atom. The crystal's gap in r²SCAN is 1.88 eV, and the vacancy leaves 3.0 empty states in it, about 0.4 eV above the valence band.", "The final run's finer k-points raised the vacancy's energy by 0.11 eV, which is included. A learned potential (PET-OMat) gave DFT its first guess, and found no other low minimum by pushing the atoms around this vacancy. A further starting structure for DFT had a new bond between two of the vacancy's anions. That gave no clearly lower form."]}, "run_times": {"this_property": ["The learned potential PET-OMat, relaxations of a supercell with a vacancy (63 atoms, 1 defect position): 26 s on 16 vCPUs (AMD EPYC).", "r²SCAN relaxation in a fixed cell, 6 runs (4 k-points): from 15 s (64 atoms, 4 steps) to 42 s (63 atoms, spin-polarised, 2 steps) on 16 vCPUs (AMD EPYC), summing to 3.0 min.", "r²SCAN single point, 4 runs: from 8 s (8 atoms, 32 k-points) to 75 s (63 atoms, 4 k-points, spin-polarised) on 4 vCPUs, summing to 2.7 min.", "r²SCAN single point, 8 runs (63 atoms, spin-polarised): from 18 s (4 k-points) to 80 s (3×3×3 k-mesh) on 16 vCPUs (AMD EPYC), summing to 5.1 min.", "r²SCAN relaxation in a fixed cell (63 atoms, 4 k-points, spin-polarised, 4 steps): 4.6 min on 16 vCPUs (AMD EPYC).", "Together these used 3.7 vCPU-hours.", "Its runs, timed or not, include those on the perfect crystal, but not any shared ones behind its element's energy."]}}